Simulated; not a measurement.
{"step": "Ir(EtCp)(cod)* + H* → Ir(cod)* + EtCpH*", "abbreviations": {"EtCpH": "1-ethylcyclopentadiene, C7H10", "EtCp": "ethylcyclopentadienyl, C7H9", "cod": "1,5-cyclooctadiene, C8H12"}, "face": "Ir(100)", "about": "Part of a network of reactions for the thermal atomic layer deposition of Ir on itself. The slab was cut from the crystal at rev-vdW-DF2's lattice (a = 3.859 Å), and is 7.7 Å thick, with its lowest 60% of atoms held. In rev-vdW-DF2 its surface energy is 22% above that of the lowest face that was tried, (111). In rev-vdW-DF2's tests of this slab with Cl, CO and an adatom, a finer k-mesh than the energies' moved an energy of adsorption by up to 0.009 eV (0.5%), a wider cell (where the site was the same) by 0.02 eV (0.9%), and more held layers by 0.06 eV (3.3%), where the percentages are of those energies' mean size. This face is as it was cut. A real clean Ir(100) takes on a denser, nearly hexagonal top layer, which many adsorbates undo, and which wasn't calculated.", "method": "Plane-wave PAW DFT in our DFT code. rev-vdW-DF2 made the structures and vibrations, from starts that learned potentials proposed, and r²SCAN+rVV10, optB88-vdW and RPBE are single points on those structures. optB88-vdW is close kin to rev-vdW-DF2, so their agreement shows little, and RPBE has no dispersion, so it binds large fragments too weakly. A star marks what is adsorbed. Each fragment is alone in its cell on a clean face, where a film that grows is crowded and rough. Energies are electronic, with no zero-point energy unless they say so. The slab is Ir125, with its lowest 75 atoms held, in a cell of 1.86 nm² by 30 Å, with a dipole correction. Its k-mesh is 2×2 shifted for structures and 3×3 shifted for energies, which are extrapolated from a Gaussian smearing of 0.2 eV. Each energy had a search for lower electronic states. rev-vdW-DF2's also tested for a magnet, and the other methods have spin only where it found one. Wavenumbers are with the slab held still, so by the reduced mass the stretch of a bond to one of its atoms is too low, by up to about half where that atom is much the lighter. Reactants and products are each at their lowest found, and apart, from runs that aren't among those timed here. For a metal complex that any cycle doses, a whole silane, H2, O2, O3 and N2O, that is only among the forms in which it lands from the gas. Atoms count as bonded within 1.22 times the sum of their covalent radii plus 0.1 Å, and hollows of different stacking aren't told apart.", "search": "The learned potential PET-MAD began 64 scans, and refined the lowest, which it also tried at 24 other places. Another learned potential climbed from 32 copies of the lowest tops. DFT tried 3 of the lowest paths, and a lower one may exist. Moves between sites and conformers are taken to be faster than the step. One calculator jumped between all these structures, which is the likely cause of any warning on its trajectory's energy.", "known_errors": ["Against 15 barriers of small molecules on Ru, Rh, Ir and NiAl, derived from measurements (three are those of functionals that match molecular beams, one of them RPBE), the mean absolute error was 0.41 eV (46% of the mean size) in rev-vdW-DF2, 0.50 (55%) in r²SCAN+rVV10, 0.35 (39%) in optB88-vdW and 0.16 (18%) in RPBE. On average rev-vdW-DF2 put the 7 from the gas 0.56 eV (77%) too low, the 5 splittings on the surface 0.29 eV (31%) too low and the 3 recombinations 0.28 eV (22%) too high. In rev-vdW-DF2, 29 differences between them of over 0.2 eV (0.87 on average) were 58% off, and 86% had the right sign. So rev-vdW-DF2 missed our pass mark (0.2 eV and 25%, with differences under 50% off and 85% right in sign). RPBE met it. Trends between faces are barely tested. No measured case had a halogen, a precursor or a large ligand, or was on Mo or a silicide.", "In all 26 whole reactions that were checked against tabulated enthalpies (of metal halides, carbonyls and RuO₄), all four methods put the way from the gaseous precursor to the film too far uphill, by a mean 1.6 to 1.9 eV a molecule (47% to 57% of the mean size). Their spread doesn't show this error, and how it's shared among the steps is unknown.", "A random 162 steps were searched again on PET-MAD alone, about three times as hard and from another seed. In rev-vdW-DF2 its top was over 0.1 eV lower (about 14% of a typical barrier) in 24, and that much higher in 11. Only 10 of the lower ones were converged saddles that lead to the products, and those were at most 0.5 eV lower.", "As a test of the program alone, VASP made r²SCAN+rVV10 single points on the same structures for 1099 steps of smaller fragments without spin. Its barriers differed from our DFT code's by a mean 0.004 eV (0.6% of their mean size), and by at most 0.03."], "outcome": "On the lowest proposed path DFT couldn't converge this step's saddle, so the barrier is only an estimate, which may be too high or too low. The top is no stationary point: DFT relaxed it with its reacting coordinates held where PET-MAD's path was highest, and with springs on any other bond within the adsorbate that was about to part. ", "reaction_energy_eV": {"rev-vdW-DF2": -3.25, "r²SCAN+rVV10": -3.42, "optB88-vdW": -3.25, "RPBE": -2.63, "range": "0.79 eV, 25% of their mean size (0.17 eV without RPBE)", "signs": "agree"}, "in_rev-vdW-DF2": {"apart": {"Ir(EtCp)(cod)*": "C to 1 Ir (×3)", "H*": "H to 2 Ir", "Ir(cod)*": "Ir to 4 Ir", "EtCpH*": "C to 1 Ir (×4)"}, "at_the_top": {"bonds_to_the_slab_Å": {"C10–Ir(s)": [2.21], "C12–Ir(s)": [2.14], "C14–Ir(s)": [2.11], "C16–Ir(s)": [2.29], "H38–Ir(s)": [1.76, 1.78]}, "own_bonds_Å": {"C2–C6": 1.53, "C6–C9": 1.5, "C9–C10": 1.44, "C10–C12": 1.5, "Ir1–C14": 2.27, "C12–C14": 1.52, "Ir1–H15": 1.96, "C14–H15": 1.17, "Ir1–C16": 2.25, "C9–C16": 1.45, "C14–C16": 1.51, "Ir1–C18": 2.12, "Ir1–C20": 2.11, "C18–C20": 1.43, "C20–C22": 1.51, "C22–C25": 1.54, "Ir1–C28": 2.12, "C25–C28": 1.52, "Ir1–C30": 2.11, "C28–C30": 1.43, "C30–C32": 1.51, "C18–C35": 1.52, "C32–C35": 1.54}, "bader_charge_e": 0.08, "bader_charges_e": {"Ir1": 0.46, "C2": 0.02, "C6": 0.05, "C9": -0.05, "C10": -0.08, "C12": -0.09, "C14": -0.2, "C16": -0.26, "C18": -0.07, "C20": -0.07, "C22": 0.05, "C25": 0.05, "C28": -0.08, "C30": -0.07, "C32": 0.05, "C35": 0.05}, "work_function_eV": {"clean": 5.81, "with_it": 4.08}, "d_band_centre_of_the_bonded_atoms_when_clean_eV": -2.03, "largest_move_of_a_slab_atom_Å": 0.18, "wavenumbers_cm-1": "18 24 34 43 46 57 72 76 141 150 164 176 180 220 229 247 263 309 326 355 390 391 407 420 446 480 489 519 539 567 583 637 670 679 681 732 736 772 792 798 813 822 845 852 862 882 889 895 922 944 951 962 968 977 985 988 989 1014 1035 1047 1060 1068 1093 1140 1154 1155 1168 1197 1203 1211 1218 1219 1232 1260 1281 1285 1313 1318 1327 1347 1350 1360 1366 1395 1411 1422 1434 1435 1440 1441 1442 1447 1469 2393 2789 2914 2916 2922 2930 2932 2957 2963 2965 2972 2988 2992 2994 2994 2996 3001 3017 3017 3021 3084"}}, "notes": ["Ir(EtCp)(cod)* is taken as it lands from the gas, with no full bond from its Ir to the slab. A form with one may be much lower, and may be the one in which it lands on another face.", "Whatever has over nine atoms other than H is in a wider cell than the rest. Each energy is taken against its own cell's clean slab."], "run_times": ["a search for a fragment's poses with the learned potential PET-MAD (162 atoms): 2,033 s on 16 vCPUs (AMD EPYC).", "a search for a step's saddles with the learned potential PET-MAD (163 atoms): 9,877 s on 16 vCPUs (AMD EPYC).", "rev-vdW-DF2 search for a saddle and its ends in our DFT code, with the learned potential PET-MAD choosing the steps (163 atoms): 37,142 s on 16 vCPUs (Intel Xeon).", "rev-vdW-DF2 relaxation of a slab in our DFT code (125 atoms): 186 s on 16 vCPUs (Intel Xeon).", "a run of our DFT code that needed more memory, 2 runs (125 to 163 atoms): 231 to 529 s each on 16 vCPUs (AMD EPYC, Intel Xeon).", "rev-vdW-DF2 single point on a slab in our DFT code, with a search for lower electronic states, 2 runs (125 to 163 atoms): 959 to 1,017 s each on 32 vCPUs (AMD EPYC, Intel Xeon).", "r²SCAN+rVV10 single point on a slab in our DFT code, with a search for lower electronic states, 2 runs (125 to 163 atoms): 1,051 to 1,792 s each on 16 vCPUs (Intel Xeon).", "optB88-vdW single point on a slab in our DFT code, with a search for lower electronic states, 2 runs (125 to 163 atoms): 213 to 951 s each on 16 vCPUs (AMD EPYC, Intel Xeon).", "RPBE single point on a slab in our DFT code, with a search for lower electronic states, 2 runs (125 to 163 atoms): 152 to 673 s each on 16 vCPUs (AMD EPYC, Intel Xeon).", "rev-vdW-DF2 single point on a slab in our DFT code, with a search for lower electronic states (125 atoms): 294 s on 16 vCPUs (Intel Xeon).", "searches for saddles and their ends with a learned potential, and not DFT (163 atoms): 23 s on one shared H100.", "rev-vdW-DF2 force constants of an adsorbate by finite differences in our DFT code, 7 runs (163 atoms): 1,819 to 6,040 s each on 16 vCPUs (AMD EPYC, Intel Xeon)."]}